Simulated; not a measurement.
{"reaction": "SnMe3(SiCl3) → SnMe3 + SiCl3", "what": "Loss of SiCl3 from trimethyl(trichlorosilyl)tin as a radical, in the gas", "ligands": {"Me": "methyl", "SiCl3": "trichlorosilyl"}, "about": "Each species is calculated as one uncharged molecule in vacuum, in its lowest form found, whatever its form in a real solid, liquid or vapour. Molecules are chosen to fill series, and some have never been made.", "series": ["Loss of SiCl3 from MMe3(SiCl3) as a radical, in the gas", "Loss of X from SnMe3X as a radical, in the gas"], "method": {"program": "The DFT code, in Gaussian basis sets, with all electrons and scalar relativity (X2C).", "structures": "Shapes, conformers and spins were searched with the learned potential OrbMol-v2. The lowest few of each spin were then relaxed in PBE0-D3(BJ), which also gave the harmonic vibrations. That used x2c-TZVPPall on C and H, and the energies' basis on other atoms.", "energies": "Single points on those structures, each with a search for lower electronic states, in x2c-TZVPPall (quadruple zeta from K on) with added diffuse functions, and with no counterpoise correction. Open shells are unrestricted, and so is a singlet where that lowers it. Each species has the spin that is lowest in ωB97M-V, which is the main method. ωB97M(2) is a double hybrid.", "CCSD(T)": "On restricted Hartree–Fock orbitals, in x2c-TZVPPall, plus MP2's change on going to x2c-QZVPPall with added diffuse functions. Hf to Hg instead have cc-pwCVTZ-PP and cc-pwCVQZ-PP, with core potentials. The valence is correlated, with any shells just under it, and the rest is frozen. It isn't extrapolated to a complete basis.", "thermal_terms": "An ideal gas at 1 bar, of rigid rotors with PBE0-D3(BJ)'s unscaled harmonic vibrations. The entropy of modes under about 100 cm⁻¹ is damped by Grimme's formula. Only one conformer counts, so entropies and free energies of floppy molecules are rough. All the methods share these terms, and the spin–orbit shift.", "charges_and_bond_orders": "Intrinsic charges and spin populations come from the DFT code's own form of intrinsic atomic orbitals, and bond orders are Wiberg–Mayer indices in similar orbitals.", "spin_orbit_coupling": "Its shift is that of self-consistent two-component PBE0, in a triple-zeta basis with spin–orbit core potentials on heavy atoms. A light degenerate radical has its first-order lowering instead, and a free F, Cl or Br atom has its hydride's shift plus that lowering (an atom's from the DFT code's built-in PBE atom)."}, "check_against_measurements": "On 36 measured main-group bond enthalpies (nearly all to H, halogens or alkyls, and none of them to Ga or In), ωB97M-V is off by a mean of 10 kJ/mol (3.1%), and passes the marks that were set beforehand. Its changes between like molecules are 18% off, and 40 of the 40 clear ones have the right sign. The other methods' mean errors are PBE0-D3(BJ) 4.7% on 39, r²SCAN-D4 5.4% on 39, ωB97M(2) 3.3%, CCSD(T) 3.3% on 38. Cases that the two ωB97M functionals were probably fitted to don't count for those.", "check_of_the_search": "Of 139 random reactions that were searched again, with 2.5 times the effort and other random starts, 0 of 263 species and 2 of 32 saddles came out over 4 kJ/mol lower. The largest fall in a barrier was 41 kJ/mol (13%). The reaction enthalpies moved by a mean of 0.1 kJ/mol (0.04%). That leaves out 1 whose repeat hadn't ended.", "products_less_reactants": {"enthalpy_at_298_K_kJ_per_mol": {"ωB97M-V": 293.9, "PBE0-D3(BJ)": 284.7, "r²SCAN-D4": 266.4, "ωB97M(2)": 297.7, "CCSD(T)": 295.1}, "agreement": "The 5 values agree on its sign. They span 31 kJ/mol, or 11% of ωB97M-V's.", "its_parts_kJ_per_mol": {"ωB97M-V electronic energy": 302.1, "spin–orbit shift": -0.2, "PBE0-D3(BJ) zero-point energy": -6.5, "heating to 298 K": -1.5}, "PBE0-D3(BJ)_entropy_at_298_K_J_per_mol_K": 177, "ωB97M-V_Gibbs_energy_at_1_bar_kJ_per_mol": {"298 K": 241, "500 K": 202, "700 K": 164}, "D3(BJ)_dispersion's_part_of_PBE0's_value_kJ_per_mol": 16.3}, "the_broken_bond_in_PBE0-D3(BJ)": {"ligand": "SiCl3", "distances_Å": {"Sn–Si": 2.573}, "bond_order": 0.84, "relaxed_force_constant_N_per_m": 133, "ligand's_intrinsic_charge_e": -0.16, "ligand's_Bader_charge_e": -0.31, "electronic_energy_to_part_the_unrelaxed_fragments_kJ_per_mol": 298, "their_relaxation_afterwards_kJ_per_mol": {"the rest": -3, "the ligand": -3}}, "ceilings_on_the_rate": {"method": "A rough ceiling, as no path was searched: the equilibrium constant, times the rate at which the two products would rejoin if every collision of hard spheres 5 Å across did so, and at most kT/h. A barrier to rejoining, a change of spin or the need to line up makes the real rate lower, perhaps by powers of ten. It's the forward rate alone, in the high-pressure limit, so a small molecule at a reactor's pressure can be far slower, and a surface far faster. The rates aren't checked against measurements, and an error of 10 kJ/mol changes one 8-fold at 300 °C. The methods share their entropies, whose error can be tenfold too, and isn't in the spread.", "200 °C": {"log10_of_the_rate_per_s": {"ωB97M-V": -13.3, "PBE0-D3(BJ)": -12.2, "r²SCAN-D4": -10.2, "ωB97M(2)": -13.7, "CCSD(T)": -13.4}, "spread_across_methods_in_powers_of_ten": 3.5, "in_ωB97M-V": {"set_by": "the products' parting", "ΔH_kJ_per_mol": 292, "log10_of_the_prefactor_of_exp(−ΔH/RT)_per_s": 18.9}}, "300 °C": {"log10_of_the_rate_per_s": {"ωB97M-V": -7.6, "PBE0-D3(BJ)": -6.7, "r²SCAN-D4": -5.0, "ωB97M(2)": -7.9, "CCSD(T)": -7.7}, "spread_across_methods_in_powers_of_ten": 2.9, "in_ωB97M-V": {"set_by": "the products' parting", "ΔH_kJ_per_mol": 290, "log10_of_the_prefactor_of_exp(−ΔH/RT)_per_s": 18.9}}, "400 °C": {"log10_of_the_rate_per_s": {"ωB97M-V": -3.5, "PBE0-D3(BJ)": -2.8, "r²SCAN-D4": -1.4, "ωB97M(2)": -3.8, "CCSD(T)": -3.6}, "spread_across_methods_in_powers_of_ten": 2.4, "in_ωB97M-V": {"set_by": "the products' parting", "ΔH_kJ_per_mol": 289, "log10_of_the_prefactor_of_exp(−ΔH/RT)_per_s": 18.9}}}, "species": [{"species": "SnMe3(SiCl3)", "name": "trimethyl(trichlorosilyl)tin", "formula": "C3H9Cl3SiSn", "spin": "singlet", "starts_relaxed": {"by the learned potential": 16, "by DFT, until clearly higher": 2}, "in_PBE0-D3(BJ)": {"bonds_to_the_centre": [{"ligand": "Me", "count": 3, "distances_Å": {"Sn–C": 2.143}, "bond_order": 0.9, "relaxed_force_constant_N_per_m": 213, "ligand's_intrinsic_charge_e": -0.26}, {"ligand": "SiCl3", "count": 1, "distances_Å": {"Sn–Si": 2.573}, "bond_order": 0.84, "relaxed_force_constant_N_per_m": 133, "ligand's_intrinsic_charge_e": -0.16}], "angles_degrees": {"C–Sn–C": [111], "C–Sn–Si": [107]}, "centre's_charge_e": {"intrinsic": 0.93, "Bader": 1.38}, "dipole_moment_D": 3.2, "highest_filled_level_eV": -7.61, "orbital_gap_eV": 7.1, "zero_point_energy_kJ_per_mol": 299.8, "entropy_at_298_K_J_per_mol_K": 516, "strongest_harmonic_infrared_bands_[cm⁻¹,km/mol]": [[509, 68], [535, 51], [565, 287], [793, 194], [3065, 24]], "atoms_Å": "Sn 0.000 0.000 0.000; C -1.501 0.388 1.480; H -1.043 0.803 2.376; H -2.227 1.100 1.089; H -2.015 -0.537 1.740; C 1.102 1.775 -0.481; H 0.431 2.518 -0.911; H 1.558 2.185 0.419; H 1.885 1.543 -1.201; C -0.844 -0.896 -1.755; H -0.057 -1.123 -2.472; H -1.555 -0.209 -2.212; H -1.360 -1.819 -1.491; Cl 3.164 -2.163 -0.311; Si 1.659 -1.689 1.008; Cl 0.735 -3.453 1.526; Cl 2.557 -0.958 2.708"}}, {"species": "SnMe3", "name": "trimethyltin", "formula": "C3H9Sn", "spin": "doublet", "⟨S²⟩_in_ωB97M-V": 0.752, "starts_relaxed": {"by the learned potential": 16, "by DFT, until clearly higher": 1}, "in_PBE0-D3(BJ)": {"bonds_to_the_centre": [{"ligand": "Me", "count": 3, "distances_Å": {"Sn–C": 2.164}, "bond_order": 0.91, "relaxed_force_constant_N_per_m": 194, "ligand's_intrinsic_charge_e": -0.28}], "angles_degrees": {"C–Sn–C": [108]}, "centre's_charge_e": {"intrinsic": 0.84, "Bader": 1.14}, "centre's_intrinsic_spin_population": 0.81, "dipole_moment_D": 0.38, "highest_filled_level_eV": -5.3, "orbital_gap_eV": 2.93, "zero_point_energy_kJ_per_mol": 280.2, "entropy_at_298_K_J_per_mol_K": 373, "strongest_harmonic_infrared_bands_[cm⁻¹,km/mol]": [[513, 70], [776, 134], [3052, 39], [3145, 23], [3166, 16]], "atoms_Å": "Sn 0.000 0.000 0.000; C 1.465 -0.328 1.559; H 2.473 -0.183 1.174; H 1.284 0.391 2.361; H 1.377 -1.337 1.961; C -1.965 -0.223 0.880; H -2.063 0.494 1.698; H -2.096 -1.230 1.273; H -2.740 -0.026 0.140; C 0.196 2.050 -0.667; H -0.552 2.279 -1.426; H 0.046 2.709 0.191; H 1.188 2.225 -1.080"}}, {"species": "SiCl3", "name": "trichlorosilyl radical", "formula": "Cl3Si", "smiles": "Cl[Si](Cl)Cl", "spin": "doublet", "⟨S²⟩_in_ωB97M-V": 0.752}], "run_times": ["search over shapes, conformers and spins, with the learned potential OrbMol-v2, 3 runs (4 to 17 atoms): 11 to 52 s each on 4 vCPUs (AMD EPYC).", "PBE0-D3(BJ) relaxations and vibrations, in the DFT code (17 atoms): 539 s on 8 vCPUs (AMD EPYC).", "single points in four functionals, with PBE0's charges and bond orders, in the DFT code (17 atoms): 153 s on 8 vCPUs (AMD EPYC).", "PBE0-D3(BJ) relaxations and vibrations, in the DFT code, 2 runs (4 to 13 atoms): 72 to 248 s each on 4 vCPUs (AMD EPYC).", "single points in four functionals, with PBE0's charges and bond orders, in the DFT code, 2 runs (4 to 13 atoms): 17 to 102 s each on 4 vCPUs (AMD EPYC).", "PBE0 single points without and with spin–orbit coupling, in the DFT code (17 atoms): 22 s on 8 vCPUs (AMD EPYC).", "CCSD(T) in a triple-zeta basis, and MP2 in a quadruple-zeta one, in the DFT code (17 atoms): 436 s on 32 vCPUs (Intel Xeon).", "PBE0 single points without and with spin–orbit coupling, in the DFT code, 2 runs (4 to 13 atoms): 14 to 35 s each on 4 vCPUs (AMD EPYC).", "CCSD(T) in a triple-zeta basis, and MP2 in a quadruple-zeta one, in the DFT code (13 atoms): 183 s on 16 vCPUs (AMD EPYC).", "CCSD(T) in a triple-zeta basis, and MP2 in a quadruple-zeta one, in the DFT code (4 atoms): 16 s on 8 vCPUs (AMD EPYC).", "PBE0-D3(BJ) single points of the two unrelaxed fragments, in the DFT code (13 atoms): 12 s on 4 vCPUs (AMD EPYC)."]}